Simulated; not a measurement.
{"formula": "PtSi3As2", "space_group": "P1", "property": "self-trapping of a carrier as a small polaron", "of": {"carrier": "electron"}, "method": {"name": "r²SCAN supercell at one k-point, searched from several distortions in PBEsol, with the carrier's self-interaction avoided by taking its energy from an orbital of the distorted, neutral cell and its forces from a run with a twentieth of it", "program": "VASP 6.6.1, with our DFT code for the permittivities", "known_error": "In 34 cases in oxides and halides, of which only three were free holes, it agreed with measurement on whether a carrier traps itself."}, "notes": ["A starting distortion around a single atom was calculated for Pt, and for no other element.", "Only a few of the crystal's bonds and sites were distorted, so a trap elsewhere isn't ruled out.", "The values leave out spin–orbit coupling."], "structure": {"cell": {"a": 4.981, "b": 5.672, "c": 8.334, "alpha": 91.86, "beta": 93.25, "gamma": 108.06}, "sites": [["Pt", "1a", 0, 0, 0], ["Pt", "1a", 0.1417, 0.277, 0.428], ["Si", "1a", 0.1945, 0.7468, 0.8361], ["Si", "1a", 0.3239, 0.0518, 0.2341], ["Si", "1a", 0.4845, 0.312, 0.6563], ["Si", "1a", 0.7251, 0.6182, 0.102], ["Si", "1a", 0.8125, 0.2491, 0.1872], ["Si", "1a", 0.8188, 0.9044, 0.5021], ["As", "1a", 0.3373, 0.4081, 0.9124], ["As", "1a", 0.4394, 0.6853, 0.3144], ["As", "1a", 0.6402, 0.9866, 0.7515], ["As", "1a", 0.9402, 0.5613, 0.5942]], "relaxed_in": "r²SCAN", "starting_structure": "a calculated one from the Alexandria database"}, "values": {"trapping_energy_eV": 0.0}, "ground_state": {"method": "r²SCAN", "program": "our DFT code", "energy_above_hull_meV_per_atom": 0, "magnetic_order": "none"}, "notes_on_the_results": {"notes": ["The supercell has 48 atoms, and its images lie 10.0 Å apart. In that cell, at one mean-value k-point, away from Γ, VASP relaxed three starting distortions with PBEsol, in which none bound the electron, and then the likeliest of them with r²SCAN. In r²SCAN, at that k-point, the undistorted cell's lowest empty orbital is 49% on Pt, 33% on Si and 17% on As, counting only what lies within spheres about the atoms, which would miss much of it if it is s-like.", "No self-trapped electron was found. From the likeliest starting structure it spread too far to count as localised in both functionals, even when the forces that it exerts on the atoms were artificially increased. So the trapping energy is given as 0. A large polaron, wider than the cell, isn't ruled out.", "The remaining notes are on the crystal's structure and ground state.", "At its size, the gap in r²SCAN is typically 20 to 40% too narrow, by our tests, and can be under half the real one."]}, "run_times": {"this_property": ["Our DFT code, r²SCAN single point (12 atoms, 48 k-points): 9 s on 4 vCPUs (AMD EPYC).", "Our DFT code, r²SCAN DFPT Γ-point phonons, permittivity and Born charges with their ground state (12 atoms, 120 k-points, further k-points of its own for the field's response): 4.0 min on 16 vCPUs (AMD EPYC)."]}}